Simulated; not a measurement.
{"formula": "BaCuZn", "space_group": "C2/m", "property": "orbital make-up of the electronic states", "method": {"name": "r²SCAN, with Löwdin's projections of the states", "program": "our DFT code", "known_error": "In our tests on 61 crystals, our DFT code and VASP agreed within 0.05 eV on a centre and 1 point on a share nine times in ten, but another choice of orbitals often changes a share by 10 to 60% of itself, and typically moves a centre by 0.1 eV, or by 0.3 for an early metal's d and 0.7 for a metal's p."}, "notes": ["Our DFT code projects the states on free atoms' orbitals, made orthogonal by Löwdin's method, and our own script averages over energy, so counts and shares are approximate.", "A shell's centre is the mean energy of the middle 80% of its filled states, over all its element's atoms, and its marks are the means around their 10% and 90% points. Its count includes its share of the bonds, so a formally empty shell has one too.", "In our tests against measurement (in arXiv:1505.05245 and arXiv:2007.11150), r²SCAN put the d states of Zn and Cd 1.6 to 3.2 eV too high.", "Energies are from the Fermi level, and states are counted down to −12 eV, or −17 for Ba 5p and Zn 3d. A shell may have gaps between its marks, so its centre is a mean and needn't be a level. Weight in a distant band can pull a mark far out, and the centre too.", "Densities of states are of both spins, and are converged to about 5%, except beside narrow peaks and in dips. Those at the Fermi level are averaged over about 0.1 eV, so beside a steep edge they take in its tail.", "The empty d shell of Ba is projected on for the shares, and not for the counts.", "The d shell of Ba is wide enough to take in part of the neighbours' states, so its weight at the Fermi level can be too high.", "These states are calculated without spin–orbit coupling, which would split Ba 5p."], "caution": "Some of these results are doubtful; see the notes after them.", "structure": {"cell": {"a": 11.727, "b": 4.234, "c": 7.353, "beta": 124.41}, "sites": [["Ba", "4i", 0.0747, 0, 0.2996], ["Cu", "4i", 0.3711, 0, 0.3107], ["Zn", "4i", 0.2636, 0, 0.9014]], "relaxed_in": "r²SCAN", "starting_structure": "a guess, made by putting other elements into a known structure and scaling its cell"}, "values": {"filled_shells": {"Ba 5p": {"electrons_per_atom": 6.0, "centre_eV": -14.07, "lower_mark_eV": -14.5, "upper_mark_eV": -13.7}, "Cu 3d": {"electrons_per_atom": 9.8, "centre_eV": -2.98, "lower_mark_eV": -3.4, "upper_mark_eV": -2.5}, "Zn 3d": {"electrons_per_atom": 10.0, "centre_eV": -7.34, "lower_mark_eV": -7.6, "upper_mark_eV": -7.1}}, "states_at_the_fermi_level_per_eV_per_atom": 0.6, "mean_states_per_eV_per_atom_in_ranges_from_the_fermi_level": {"−1.5 to 0 eV": 0.42, "−0.3 to 0 eV": 0.6, "0 to 0.3 eV": 0.59, "0 to 1.5 eV": 0.69}, "shares_at_the_fermi_level_percent": {"Ba 5d": 53, "Cu 3d": 5, "the rest": 42}, "states_at_the_fermi_level_per_eV_per_atom_of_its_element": {"Ba 5d": 0.96, "Cu 3d": 0.084, "Zn 3d": 0.006}}, "ground_state": {"method": "r²SCAN", "program": "our DFT code", "energy_above_hull_meV_per_atom": 48, "magnetic_order": "none"}, "notes_on_the_results": {"notes": ["Within 1.5 eV of the Fermi level the density of states, per eV and atom and averaged over about 0.1 eV, is highest (0.93) at +1.45 eV. Within 1.5 eV of the Fermi level it is lowest (0.22) at −0.95 eV.", "The rest of the states lies in shells that aren't named, such as most elements' outer s, or in no orbital, as between the atoms. At the Fermi level it is so large that the named shells are a poor description. Most metals' empty p shells aren't projected on, so their neighbours' counts and shares take in part of that weight.", "The remaining notes are on the crystal's structure and ground state.", "The crystal's relaxation moved far from the starting structure."]}, "run_times": {"this_property": ["Our DFT code, r²SCAN single point with density of states, 2 runs (6 atoms, 9×9×9 k-mesh, 17×17×17 k-mesh for the density of states): 89 to 93 s each on 16 vCPUs (Intel Xeon).", "Of these, the runs added for the analysis of the shells (methods run: r²SCAN) used 24 vCPU-minutes.", "Of these, the runs added for the analysis of the Fermi level (methods run: r²SCAN) used 25 vCPU-minutes.", "A calculation may also rest on runs that weren't added for it."]}}